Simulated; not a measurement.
{"formula": "Ba8HfTi7O24", "space_group": "I4mm", "property": "surface energy and band edges", "of": {"face": "(0 0 1)", "terminations": ["8 O, with 4 Ti at 0.13 Å beneath it as cut", "Ba4O, with 3 O at 0.14 Å beneath it as cut"]}, "method": {"name": "r²SCAN on a slab", "program": "dft"}, "notes": ["Those differ slightly, which adds to the error of any difference between the runs, and can by itself fail a check.", "The cut breaks 25.0 Ba–O (2.79 to 2.81 Å) and 6.2 Ti–O (2.09 to 2.26 Å) bonds per nm², for the two new faces together.", "The slab's two sides differ, so its energy and stress are their means, and any pair of numbers is in the order of the terminations.", "The slab is bare and stoichiometric. A learned potential (PET-OMat) chose its cut.", "The values leave out spin–orbit coupling.", "The remaining notes are on the crystal's structure and ground state.", "The gap in r²SCAN is typically 20 to 30% too narrow, by our tests."], "caution": "Some of these results are doubtful; see the notes after them.", "structure": {"cell": {"a": 8.004, "c": 16.408}, "sites": [["Ba", "8c", 0.2456, 0.2456, 0], ["Ba", "8c", 0.2483, 0.2483, 0.2525], ["Hf", "2a", 0, 0, 0.6262], ["Ti", "2a", 0, 0, 0.1311], ["Ti", "2a", 0, 0, 0.3797], ["Ti", "2a", 0, 0, 0.877], ["Ti", "4b", 0, 0.5, 0.1319], ["Ti", "4b", 0, 0.5, 0.3809], ["O", "2a", 0, 0, 0.2435], ["O", "2a", 0, 0, 0.4927], ["O", "2a", 0, 0, 0.7496], ["O", "2a", 0, 0, 0.9913], ["O", "4b", 0, 0.5, 0.2432], ["O", "4b", 0, 0.5, 0.4914], ["O", "8d", 0.2488, 0, 0.3715], ["O", "8d", 0.2488, 0, 0.1221], ["O", "8d", 0.2513, 0, 0.8718], ["O", "8d", 0.2582, 0, 0.6202]], "relaxed_in": "r²SCAN", "starting_structure": "an ordered model of a disordered alloy, made by putting other elements into a structure from the Materials Project or the Crystallography Open Database and relaxing it with the learned potential PET-OMat", "slab": {"atoms": 120, "thickness_A": 24.6, "surface_cell": {"a": 8.0, "b": 8.0, "gamma": 90.0}}}, "values": {"mean_surface_energy_J_per_m2": null, "ionisation_energy_eV": null, "electron_affinity_eV": null}, "ground_state": {"method": "r²SCAN", "program": "dft", "energy_above_hull_meV_per_atom": 6, "magnetic_order": "none"}, "notes_on_the_results": {"notes": ["As cut, the slab has an electric field inside, from a polar cut or from charge that passes between its sides, and it wasn't relaxed. Another termination of this face needn't have one. Such a field tilts a slab's levels, and makes its energy depend on its thickness. So its figures are unreliable, and none is given as a value."], "on_the_method": {"known_error": "None applies, since it gives no value."}}, "run_times": {"this_property": ["The learned potential PET-OMat, first guess at the structure, which DFT may not use (40 atoms): 9 s on 4 vCPUs (AMD EPYC).", "The learned potential PET-OMat, screening and relaxations of candidate slabs, 6 runs: from 76 s (at most 128 atoms, 1 face) to 8.2 min (at most 200 atoms, 5 faces) on 16 vCPUs, summing to 21 min.", "r²SCAN single point, 19 runs: from 23 s (80 atoms, 4 k-points, cell with vacuum) to 6.9 min (200 atoms, 9 k-points, cell with vacuum) on 16 vCPUs, summing to 55 min.", "r²SCAN single point, 6 runs (40 atoms): from 24 s (3×3×3 k-mesh) to 71 s (54 k-points) on 4 vCPUs (AMD EPYC), summing to 4.9 min.", "r²SCAN single point, 2 runs (200 atoms, 28 k-points, cell with vacuum): 13 to 15 min each on 32 vCPUs (AMD EPYC).", "r²SCAN relaxation in a fixed cell, 4 runs (cell with vacuum): from 47 s (80 atoms, 4 k-points, 7 steps) to 2.7 min (200 atoms, 2 k-points, 7 steps) on 16 vCPUs (AMD EPYC), summing to 6.0 min.", "r²SCAN single point with band energies, 2 runs (cell with vacuum): 2.6 min (120 atoms, 9 k-points, bands at 10 k-points) and 9.7 min (200 atoms, 6 k-points, bands at 14 k-points) on 16 vCPUs (AMD EPYC).", "r²SCAN single point with band energies (40 atoms, 16 k-points, bands at 1 k-point): 20 s on 4 vCPUs (AMD EPYC).", "HSE06 single point (40 atoms, 16 k-points): 51 s on 16 vCPUs (AMD EPYC).", "HSE06 single point (120 atoms, 2 k-points, cell with vacuum): 81 min on 32 vCPUs (Intel Xeon).", "HSE06 single point (80 atoms, 4 k-points, cell with vacuum): 81 min on 16 vCPUs (AMD EPYC).", "r²SCAN single point, 4 runs (120 atoms, cell with vacuum): from 3.5 min (9 k-points) to 16 min (49 k-points) on 16 vCPUs (AMD EPYC), summing to 39 min.", "Together these used 116 vCPU-hours.", "These runs were for 8 cuts of its faces together."]}}